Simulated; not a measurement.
{"formula": "SnSe", "space_group": "Fm-3m", "property": "relaxed structure and formation energy", "method": {"name": "r²SCAN+rVV10", "program": "our DFT code", "known_error": "On compounds with a large volume per atom in our tests, it missed measured formation enthalpies by 0.06 eV per atom and volumes by 1.7% on average. Its competing phases and elements may have used one too. Put on one zero, their energies agreed within 0.13 meV per atom in nine of ten, but about one magnetic run in fifty ended in another state."}, "notes": ["A learned potential took the relaxation's first steps, and DFT finished it. No distortion of lower symmetry was looked for, except any that an order of spins or orbitals brings, so the crystal may be unstable against one.", "The values with spin–orbit coupling rest on a further run, with no atom moved. All the others leave it out. In our tests on six compounds, our DFT code and VASP differed by 0.01 eV per atom on average in the coupling's effect on the formation energy.", "The hull is built from a list of measured and predicted phases of these elements, in the same method. Most of those were relaxed by a learned potential and then loosely by DFT, which in a few left the potential's cell as it was.", "The formation energy is relative to grey Sn and trigonal Se.", "A real form can lie above another if it is made at high pressure or temperature. DFT can also misrank two forms, as r²SCAN puts rutile above anatase, and hcp Co above bcc.", "Its two gaps alone don't show whether spin–orbit coupling has inverted the bands."], "caution": "Some of these results are doubtful; see the notes after them.", "values": {"formation_energy_eV_per_atom": -0.438, "energy_above_hull_meV_per_atom": 40, "cohesive_energy_eV_per_atom": 3.52, "band_gap_eV": 0.0, "states_at_fermi_level_per_eV_per_atom": 0.013, "unenhanced_sommerfeld_coefficient_mJ_per_K2_per_mol_of_atoms": 0.03, "density_g_per_cm3": 6.13, "volume_Å3_per_atom": 26.76, "magnetic_order": "none", "formation_energy_with_spin_orbit_eV_per_atom": -0.428, "band_gap_with_spin_orbit_eV": 0.2, "dimensions_of_bonding": 3, "is_polar": false, "nearest_neighbours_Å": {"Sn–Se": 2.99}, "neighbours": {"Sn": "6 Se at 2.99 Å [SnSe₆ octahedron]", "Se": "6 Sn at 2.99 Å"}, "lowest_mixture_of_other_formulas": [{"formula": "Sn5Se6", "space_group": "C2/m", "share_of_atoms": 0.917, "formation_energy_eV_per_atom": -0.422, "structure_is_from": "Alexandria"}, {"formula": "Sn", "share_of_atoms": 0.083}], "energy_above_that_mixture_meV_per_atom": -51}, "measured": ["The measured topological class is that of a topological crystalline insulator, at 40 K, by angle-resolved photoemission, on a film (Jin et al., arXiv:1704.02928, 2017).", "Measured on SnSe (Pnma): band gap 0.9 eV (approximate).", "Measured on SnSe (B29, Pnma): band gap 0.88 eV.", "Measured on SnSe (orthorhombic, Pnma): band gap 0.9 eV.", "Measured on SnSe (Pnma): cohesive energy 619 kJ/mol (heats of formation).", "Measured on SnSe (orthorhombic, Pnma): density 6.179 g/cm³ (300 K).", "Measured on SnSe (orthorhombic, Pnma): density 6.18 g/cm³.", "Measured on SnSe (Pnma): formation enthalpy -89.96 kJ/mol.", "Measured on SnSe (Pnma): formation enthalpy -21.5 kcal/mol (298 K).", "Measured: volume 27.27 Å³/atom (diffraction)."], "structure": {"cell": {"a": 5.982}, "sites": [["Sn", "4a", 0, 0, 0], ["Se", "4b", 0.5, 0.5, 0.5]], "relaxed_in": "r²SCAN+rVV10", "before_relaxation": {"source": "a calculated one from the Materials Project", "space_group": "Fm-3m", "cell": {"a": 6.021}, "sites": [["Sn", "4a", 0, 0, 0], ["Se", "4b", 0.5, 0.5, 0.5]]}}, "notes_on_the_results": {"notes": ["The states at the Fermi level are averaged over about 0.1 eV. The mesh of k-points doesn't resolve so few, so they and the Sommerfeld coefficient are only rough.", "Through its 6 Se, Sn shares edges with 12 Sn, and corners with 6 Sn (Sn–Se–Sn 180°).", "The crystal lies 40 meV per atom above another structure of this formula, one from the Materials Project in space group Pnma. That structure has a formation energy of −0.478 eV per atom and 27.2 Å³ per atom, and is listed with 8 atoms in its primitive cell. On its own mesh of k-points, that structure's gap is 1.0 eV in r²SCAN+rVV10. The Materials Project or the COD lists a sample in that space group.", "The relaxed crystal is itself among the listed phases, one from the Materials Project, and the Materials Project or the COD lists a sample in its space group.", "No moments survive from a start with parallel spins.", "Any gap is under 0.05 eV, as the valence and conduction bands touch or nearly do. They are at most 0.01 eV apart.", "Its bands, in r²SCAN+rVV10, touch or overlap only slightly, and that functional can close a real gap."]}, "run_times": {"relaxation_and_ground_state": ["Our DFT code, r²SCAN+rVV10 single point, 2 runs (2 atoms): 5 s (9×9×9 k-mesh) and 6 s (6×6×6 k-mesh, spin-polarised) on 4 vCPUs (AMD EPYC).", "Our DFT code, r²SCAN+rVV10 relaxation (2 atoms, 7×7×7 k-mesh, 4 steps): 6 s on 4 vCPUs (AMD EPYC).", "Our DFT code, r²SCAN+rVV10 single point with band energies, 6 runs (2 atoms, 432 k-points): from 5 s (bands at 32 k-points) to 8 s (bands at 416 k-points) on 4 vCPUs (AMD EPYC), summing to 35 s.", "Our DFT code, r²SCAN+rVV10 single point with density of states (2 atoms, 14×14×14 k-mesh): 6 s on 4 vCPUs (AMD EPYC).", "Our DFT code, r²SCAN+rVV10+SOC single point with density of states (2 atoms, 14×14×14 k-mesh): 4 s on 16 vCPUs (AMD EPYC).", "Our DFT code, r²SCAN+rVV10+SOC single point with band energies (2 atoms, 14×14×14 k-mesh, bands at 8 k-points): 12 s on 4 vCPUs (AMD EPYC).", "Our DFT code, r²SCAN+rVV10+SOC single point with band energies (2 atoms, 14×14×14 k-mesh, with a search for the band edges over many further k-points): 5 s on 16 vCPUs (AMD EPYC).", "Together these used 7.1 vCPU-minutes."]}}